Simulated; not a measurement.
{"formula": "AcCu2Al", "space_group": "R-3m", "property": "orbital make-up of the electronic states", "method": {"name": "r²SCAN, with Löwdin's projections of the states", "program": "our DFT code", "known_error": "In our tests on 61 crystals, our DFT code and VASP agreed within 0.05 eV on a centre and 1 point on a share nine times in ten, but another choice of orbitals often changes a share by 10 to 60% of itself, and typically moves a centre by 0.1 eV, or by 0.3 for an early metal's d and 0.7 for a metal's p."}, "notes": ["Our DFT code projects the states on free atoms' orbitals, made orthogonal by Löwdin's method, and our own script averages over energy, so counts and shares are approximate.", "A shell's centre is the mean energy of the middle 80% of its filled states, over all its element's atoms, and its marks are the means around their 10% and 90% points. Its count includes its share of the bonds, so a formally empty shell has one too.", "Energies are from the Fermi level, and states are counted down to −12 eV, or −17 for Ac 6d and Al 3p. A shell may have gaps between its marks, so its centre is a mean and needn't be a level. Weight in a distant band can pull a mark far out, and the centre too.", "Densities of states are of both spins, and are converged to about 5%, except beside narrow peaks and in dips. Those at the Fermi level are averaged over about 0.1 eV, so beside a steep edge they take in its tail.", "The rest of the states lies in shells that aren't named, such as most elements' outer s, or in no orbital, as between the atoms. Most metals' empty p shells aren't projected on, so their neighbours' counts and shares take in part of that weight.", "The d shell of Ac is wide enough to take in part of the neighbours' states, so its weight in the filled states and at the Fermi level can be too high.", "The f shell of Ac is empty in the free atom, so its count is mixed in from other states, and its weight in the filled states and at the Fermi level depends much on the projection.", "The values leave out spin–orbit coupling."], "values": {"filled_shells": {"Ac 6d": {"electrons_per_atom": 2.3, "centre_eV": -2.28, "lower_mark_eV": -6.2, "upper_mark_eV": -0.2}, "Ac 5f": {"electrons_per_atom": 0.4, "centre_eV": -2.69, "lower_mark_eV": -5.9, "upper_mark_eV": -0.4}, "Cu 3d": {"electrons_per_atom": 9.7, "centre_eV": -3.44, "lower_mark_eV": -4.3, "upper_mark_eV": -2.7}, "Al 3p": {"electrons_per_atom": 2.6, "centre_eV": -2.68, "lower_mark_eV": -6.4, "upper_mark_eV": -0.4}}, "states_at_the_fermi_level_per_eV_per_atom": 0.58, "mean_states_per_eV_per_atom_in_ranges_from_the_fermi_level": {"−1.5 to 0 eV": 0.51, "−0.3 to 0 eV": 0.51, "0 to 0.3 eV": 0.75, "0 to 1.5 eV": 0.61}, "shares_at_the_fermi_level_percent": {"Ac 6d": 52, "Al 3p": 24, "Cu 3d": 8, "Ac 5f": 4, "the rest": 12}, "states_at_the_fermi_level_per_eV_per_atom_of_its_element": {"Ac 6d": 1.21, "Ac 5f": 0.1, "Cu 3d": 0.095, "Al 3p": 0.55}}, "structure": {"cell": {"a": 4.286, "c": 15.965}, "sites": [["Ac", "3a", 0, 0, 0], ["Cu", "6c", 0, 0, 0.193], ["Al", "3b", 0, 0, 0.5]], "relaxed_in": "r²SCAN", "starting_structure": "a calculated one from the Alexandria database"}, "ground_state": {"method": "r²SCAN", "program": "our DFT code", "energy_above_hull_meV_per_atom": 0, "magnetic_order": "none"}, "notes_on_the_results": {"notes": ["Within 1.5 eV of the Fermi level the density of states, per eV and atom and averaged over about 0.1 eV, is highest (0.98) at +1.00 eV. It stays above half of that from +0.68 to +1.23 eV. Within 1.5 eV of the Fermi level it is lowest (0.26) at the upper end of that range."]}, "run_times": {"this_property": ["Our DFT code, r²SCAN single point with density of states (4 atoms, 10×10×10 k-mesh, 18×18×18 k-mesh for the density of states): 17 s on 16 vCPUs (Intel Xeon)."]}}